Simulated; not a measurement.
{"formula": "Y3Fe2Ni4", "space_group": "C2/m", "property": "Bader charges", "method": {"name": "r²SCAN, with Bader's analysis of the density", "program": "our DFT code", "known_error": "In our tests on over 100 crystals, our DFT code's and VASP's mean charges of an element differed by 0.01 e in the median, and by about 0.3 e at most, in perchlorates, where our DFT code's match a calculation with all the electrons."}, "notes": ["Sites are numbered by element in the order of the structure's list, and are given only where an element's atoms differ by 0.05 e or more.", "A Bader charge is not an oxidation state: in a salt it's usually smaller, and in an alloy it also counts how the atoms share the space.", "Our own script averages the atoms' charges, and gives any maximum of the density on a bond between two like atoms of a non-metal or metalloid to those atoms.", "Electrons between the atoms, as in an electride, count as an atom's unless the density has a maximum there.", "The remaining notes are on the crystal's structure and ground state.", "r²SCAN puts the magnetic metals Cr, Fe and Co too low in energy beside many of their compounds, so one that has been made can seem unstable, most of all where that element is among its competing phases.", "r²SCAN can give a metal moments that are too large, or that the real one lacks, and can choose the wrong order."], "structure": {"cell": {"a": 9.804, "b": 3.993, "c": 8.09, "beta": 98.78}, "sites": [["Y", "2a", 0, 0, 0], ["Y", "4i", 0.3748, 0, 0.6223], ["Fe", "4i", 0.3259, 0, 0.2164], ["Ni", "4i", 0.0891, 0, 0.6411], ["Ni", "4i", 0.2637, 0, 0.9165]], "relaxed_in": "r²SCAN", "starting_structure": "a calculated one from the Alexandria database"}, "values": {"mean_charges_e": {"Y": 1.58, "Fe": -0.25, "Ni": -1.06}, "charges_of_unlike_sites_e": {"Y1": 1.67, "Y2": 1.54, "Ni1": -1.22, "Ni2": -0.9}, "mean_basin_volumes_Å3": {"Y": 16.1, "Fe": 17.2, "Ni": 18.4}}, "ground_state": {"method": "r²SCAN", "program": "our DFT code", "energy_above_hull_meV_per_atom": 42, "magnetic_order": "antiferromagnetic"}, "run_times": {"this_property": ["Our DFT code, r²SCAN single point with Bader charges (18 atoms, 375 k-points, spin-polarised): 3.3 min on 16 vCPUs (AMD EPYC)."]}}